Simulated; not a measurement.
{"material": "amorphous Hf₀.₆Ga₀.₄O₁.₈ on Si", "family": "amorphous insulators on silicon, germanium and other cubic channels", "design": {"channel": "Si", "host": "Hf", "guest": "Ga", "share": 0.4, "nitrogen": 0}, "what": "one cell of amorphous Hf₀.₆Ga₀.₄O₁.₈", "formula": "Ga16Hf24O72", "method": "Quenched from the melt with the learned potential PET-MAD, which also gave the vibrations, and relaxed with its cell in r²SCAN (our DFT code). The gap with vibrations is from one snapshot, so its difference from the gap at rest is noisy. A gap is at Γ. It passes over one filled level for every 20 anions, and up to as many empty ones that are spread over fewer than ten atoms. The optical permittivity is from r²SCAN in VASP.", "check_against_measurements": {"summary": "This method failed its check, against internal photoemission from one group on 12 channels and photoemission from seven groups on silicon. Between channels, a change in the insulator's conduction edge over the channel's valence edge was 0.68 eV off (root mean square), where 0.5 was allowed and predicting no change gives 0.70. A change of insulator was 0.69 eV off for electrons, against 0.64, and 0.87 for holes, against 0.92. Without silica, both were about twice as far off as predicting no change. Against internal photoemission, the conduction edges of insulators other than silica lay 0.5 eV too low on silicon, on average, and 0.5 eV too high on germanium. Barriers for holes were 0.7 eV too high on average, and Al₂O₃'s and HfO₂'s on silicon 0.9 to 2.3 eV too high. Nine of the alloy channels weren't compared, SiGe among them. The channel's gap, which the barrier for electrons subtracts, is unchecked, as are the density, the permittivity and the bonds.", "properties": {}}, "caveats": ["By our own rule, a cell is partly crystallised if its cations' strongest Bragg peak is over half a perfect crystal's. Glassy ones have 0.15 to 0.4 of it, and some lie between.", "The hybrid's gaps of these glasses can miss those of real films by about 2 eV either way. Silica's is 9.9 eV against a measured 8.9 (Afanas'ev and Stesmans, 2000)."], "quench_ps": 14.4, "partly_crystallised": false, "density_g_cm3": 7.236, "optical_permittivity_zz": 3.731, "gap_ev": {"r2scan": 4.027, "hse06": 5.131, "dielectric_dependent_pbe0": 6.051, "dielectric_dependent_pbe0_with_vibrations": 5.656}, "cations": {"Ga": {"anions_around": 4.375, "median_bond_angstrom": 1.873}, "Hf": {"anions_around": 6.083, "median_bond_angstrom": 2.104}}, "largest_force_left_ev_angstrom": 0.043, "structure_from_learned_potential": {"lattice_angstrom": [[11.454, 0.0, 0.0], [0.0, 11.454, 0.0], [0.0, 0.0, 11.454]], "sites_fractional": [["O", 0.7062, 0.088, 0.6202], ["Ga", 0.2281, 0.7782, 0.473], ["Ga", 0.7403, 0.5061, 0.9207], ["Ga", 0.9953, 0.5267, 0.8357], ["Hf", 0.8528, 0.9848, 0.9517], ["O", 0.5815, 0.4746, 0.9347], ["O", 0.895, 0.0052, 0.5702], ["O", 0.1069, 0.8656, 0.4077], ["Hf", 0.5174, 0.5632, 0.7821], ["O", 0.8007, 0.4311, 0.2694], ["O", 0.9394, 0.8399, 0.7012], ["Hf", 0.4799, 0.9449, 0.41], ["Ga", 0.3055, 0.1515, 0.0477], ["O", 0.3109, 0.2087, 0.6027], ["O", 0.4494, 0.2258, 0.1003], ["O", 0.7538, 0.3191, 0.5923], ["O", 0.1231, 0.0763, 0.484], ["O", 0.0911, 0.4933, 0.2405], ["O", 0.5245, 0.223, 0.7378], ["Ga", 0.2372, 0.6267, 0.6917], ["Hf", 0.96, 0.7103, 0.582], ["Hf", 0.0362, 0.2319, 0.7916], ["Ga", 0.9065, 0.7274, 0.0021], ["Ga", 0.8434, 0.1644, 0.5669], ["O", 0.5274, 0.11, 0.4755], ["O", 0.3841, 0.6883, 0.7245], ["Hf", 0.7558, 0.9118, 0.6425], ["O", 0.115, 0.8753, 0.1876], ["O", 0.7362, 0.8978, 0.8131], ["Ga", 0.3636, 0.6315, 0.2867], ["O", 0.5598, 0.592, 0.5986], ["Hf", 0.6014, 0.2263, 0.5912], ["O", 0.0574, 0.4935, 0.9942], ["O", 0.1517, 0.5653, 0.8112], ["O", 0.9588, 0.2947, 0.1992], ["O", 0.1443, 0.7342, 0.6086], ["Hf", 0.6274, 0.7048, 0.4739], ["O", 0.6081, 0.8327, 0.3491], ["Hf", 0.1451, 0.5161, 0.3963], ["O", 0.709, 0.634, 0.3364], ["Hf", 0.4275, 0.4957, 0.5142], ["O", 0.2261, 0.2925, 0.079], ["Hf", 0.043, 0.2134, 0.4216], ["Hf", 0.2219, 0.4491, 0.9566], ["O", 0.9971, 0.8562, 0.9586], ["O", 0.866, 0.2022, 0.4058], ["O", 0.4222, 0.4357, 0.6935], ["O", 0.9252, 0.0589, 0.0848], ["Hf", 0.345, 0.9779, 0.8649], ["Hf", 0.9492, 0.4669, 0.1382], ["O", 0.5756, 0.8459, 0.1144], ["O", 0.3744, 0.5252, 0.8976], ["O", 0.38, 0.8146, 0.5106], ["O", 0.5483, 0.6972, 0.9113], ["O", 0.0945, 0.129, 0.2693], ["Hf", 0.3614, 0.2793, 0.7512], ["O", 0.8595, 0.832, 0.2769], ["O", 0.4914, 0.3339, 0.4867], ["O", 0.9425, 0.6563, 0.1437], ["O", 0.8719, 0.6199, 0.8899], ["O", 0.3191, 0.4942, 0.101], ["O", 0.5089, 0.0151, 0.246], ["O", 0.1063, 0.363, 0.4584], ["O", 0.2929, 0.0353, 0.1633], ["O", 0.6893, 0.0358, 0.9963], ["O", 0.4913, 0.9008, 0.8038], ["O", 0.7868, 0.756, 0.5488], ["Ga", 0.3888, 0.1987, 0.4499], ["Hf", 0.6063, 0.8675, 0.9381], ["Hf", 0.3659, 0.3554, 0.2026], ["O", 0.9343, 0.3844, 0.782], ["O", 0.2789, 0.8635, 0.985], ["O", 0.2623, 0.542, 0.5533], ["O", 0.4036, 0.7015, 0.1496], ["O", 0.6903, 0.1979, 0.2079], ["O", 0.1562, 0.0682, 0.9911], ["Ga", 0.4349, 0.8329, 0.6634], ["Hf", 0.1985, 0.9964, 0.3188], ["Hf", 0.4826, 0.5719, 0.0458], ["Hf", 0.0116, 0.7629, 0.2811], ["O", 0.3157, 0.9516, 0.6895], ["O", 0.3149, 0.2415, 0.3205], ["O", 0.6566, 0.6212, 0.1164], ["O", 0.4667, 0.9927, 0.0014], ["O", 0.9291, 0.5625, 0.6555], ["O", 0.1986, 0.3265, 0.8204], ["O", 0.3451, 0.8726, 0.3056], ["O", 0.0072, 0.6447, 0.4215], ["O", 0.0065, 0.2609, 0.9557], ["O", 0.5208, 0.4551, 0.1938], ["Ga", 0.6692, 0.509, 0.2339], ["Ga", 0.2352, 0.0606, 0.5989], ["Ga", 0.8218, 0.4379, 0.6767], ["Hf", 0.3996, 0.8863, 0.1398], ["O", 0.702, 0.5048, 0.7608], ["O", 0.4811, 0.6226, 0.3972], ["O", 0.3249, 0.0371, 0.4487], ["O", 0.2216, 0.6785, 0.3449], ["O", 0.346, 0.1523, 0.8827], ["O", 0.7777, 0.8222, 0.0311], ["Ga", 0.1296, 0.9133, 0.0332], ["Ga", 0.9976, 0.9897, 0.6957], ["O", 0.5841, 0.8634, 0.577], ["O", 0.8171, 0.4349, 0.033], ["Ga", 0.8122, 0.2705, 0.2682], ["Hf", 0.5805, 0.1081, 0.1203], ["Hf", 0.7081, 0.7706, 0.2079], ["Hf", 0.047, 0.1768, 0.0964], ["O", 0.9837, 0.2243, 0.6136], ["O", 0.3254, 0.4749, 0.3428], ["O", 0.1309, 0.0733, 0.7286], ["O", 0.9226, 0.0786, 0.8164]]}, "structure_after_r2scan": {"lattice_angstrom": [[11.4, -0.356, -0.06], [-0.356, 11.529, 0.049], [-0.06, 0.049, 11.45]], "sites_fractional": [["O", 0.7058, 0.0917, 0.6294], ["Ga", 0.2318, 0.781, 0.4759], ["Ga", 0.7363, 0.4973, 0.9186], ["Ga", 0.9938, 0.5307, 0.8378], ["Hf", 0.8544, 0.991, 0.9506], ["O", 0.5759, 0.4775, 0.9367], ["O", 0.892, 0.0144, 0.5652], ["O", 0.11, 0.8564, 0.4069], ["Hf", 0.5163, 0.5642, 0.7826], ["O", 0.8021, 0.4365, 0.2691], ["O", 0.9486, 0.851, 0.6963], ["Hf", 0.4861, 0.9471, 0.4047], ["Ga", 0.2991, 0.148, 0.0481], ["O", 0.3204, 0.2046, 0.6008], ["O", 0.4474, 0.2254, 0.0993], ["O", 0.7591, 0.3218, 0.5866], ["O", 0.1248, 0.0681, 0.4855], ["O", 0.0692, 0.5449, 0.2476], ["O", 0.5281, 0.2294, 0.7432], ["Ga", 0.2378, 0.624, 0.6904], ["Hf", 0.9616, 0.7171, 0.5851], ["Hf", 0.0382, 0.2374, 0.7898], ["Ga", 0.8946, 0.7335, 0.9956], ["Ga", 0.8406, 0.1708, 0.5659], ["O", 0.5335, 0.1125, 0.4736], ["O", 0.3886, 0.6866, 0.7203], ["Hf", 0.7589, 0.9139, 0.6447], ["O", 0.1185, 0.8598, 0.1871], ["O", 0.7399, 0.8962, 0.8146], ["Ga", 0.3605, 0.6275, 0.2886], ["O", 0.5586, 0.5903, 0.6005], ["Hf", 0.6038, 0.2264, 0.5961], ["O", 0.0588, 0.4946, 0.9959], ["O", 0.1534, 0.5621, 0.8121], ["O", 0.965, 0.3046, 0.2006], ["O", 0.1503, 0.733, 0.6127], ["Hf", 0.6267, 0.7073, 0.4765], ["O", 0.613, 0.8361, 0.3512], ["Hf", 0.1389, 0.5165, 0.4038], ["O", 0.7032, 0.6347, 0.3411], ["Hf", 0.4226, 0.4906, 0.5168], ["O", 0.224, 0.2871, 0.0822], ["Hf", 0.0408, 0.1972, 0.4187], ["Hf", 0.2202, 0.448, 0.9538], ["O", 0.9905, 0.8643, 0.9572], ["O", 0.8622, 0.1984, 0.4023], ["O", 0.4166, 0.4341, 0.6963], ["O", 0.9155, 0.0653, 0.0898], ["Hf", 0.3483, 0.9746, 0.8632], ["Hf", 0.9447, 0.473, 0.1324], ["O", 0.5736, 0.8433, 0.1149], ["O", 0.3729, 0.5296, 0.8974], ["O", 0.3866, 0.8182, 0.5098], ["O", 0.549, 0.6983, 0.9111], ["O", 0.0904, 0.1183, 0.2684], ["Hf", 0.3634, 0.2733, 0.7527], ["O", 0.8714, 0.8116, 0.2795], ["O", 0.4947, 0.3363, 0.4909], ["O", 0.9268, 0.6547, 0.1303], ["O", 0.869, 0.6169, 0.8898], ["O", 0.3186, 0.4893, 0.0998], ["O", 0.5148, 0.0154, 0.2395], ["O", 0.1066, 0.3521, 0.4283], ["O", 0.2935, 0.0285, 0.1615], ["O", 0.691, 0.0387, 0.9917], ["O", 0.4931, 0.9032, 0.8033], ["O", 0.7875, 0.7575, 0.5547], ["Ga", 0.3956, 0.1953, 0.4479], ["Hf", 0.6064, 0.8703, 0.9403], ["Hf", 0.365, 0.3517, 0.2019], ["O", 0.9357, 0.3844, 0.7807], ["O", 0.2712, 0.865, 0.9816], ["O", 0.2553, 0.5327, 0.5564], ["O", 0.398, 0.6987, 0.1505], ["O", 0.6926, 0.2058, 0.1997], ["O", 0.1452, 0.0704, 0.0025], ["Ga", 0.4383, 0.8355, 0.663], ["Hf", 0.1982, 0.9911, 0.3163], ["Hf", 0.4829, 0.576, 0.0471], ["Hf", 0.0186, 0.7333, 0.2766], ["O", 0.3153, 0.9479, 0.6886], ["O", 0.3181, 0.2344, 0.32], ["O", 0.657, 0.6242, 0.1198], ["O", 0.4688, 0.9897, 0.0], ["O", 0.9302, 0.5709, 0.6662], ["O", 0.2053, 0.3245, 0.8208], ["O", 0.3477, 0.8719, 0.3049], ["O", 0.0069, 0.6382, 0.4366], ["O", 0.0103, 0.2632, 0.9539], ["O", 0.5193, 0.4553, 0.1967], ["Ga", 0.6705, 0.511, 0.2369], ["Ga", 0.2398, 0.0559, 0.5979], ["Ga", 0.8225, 0.4399, 0.6785], ["Hf", 0.3986, 0.883, 0.1392], ["O", 0.6981, 0.4931, 0.7593], ["O", 0.4759, 0.6213, 0.4021], ["O", 0.3281, 0.0327, 0.4464], ["O", 0.2265, 0.6757, 0.3551], ["O", 0.3442, 0.1463, 0.8847], ["O", 0.7744, 0.828, 0.0323], ["Ga", 0.1269, 0.9134, 0.0366], ["Ga", 0.0012, 0.0033, 0.6878], ["O", 0.5907, 0.8638, 0.5802], ["O", 0.8103, 0.4262, 0.0308], ["Ga", 0.815, 0.2775, 0.2695], ["Hf", 0.5805, 0.1139, 0.1112], ["Hf", 0.7105, 0.7734, 0.2114], ["Hf", 0.044, 0.183, 0.0997], ["O", 0.9886, 0.2267, 0.6101], ["O", 0.3142, 0.4708, 0.34], ["O", 0.1389, 0.0837, 0.7277], ["O", 0.9253, 0.083, 0.811]]}, "run_times": ["r²SCAN and HSE06 on the channel's crystal in our DFT code (8 atoms): 26 s on 16 vCPUs (Intel Xeon).", "melt, quench and vibrations of the glass with PET-MAD, 6 runs (112 atoms): 1,640 to 2,486 s each on 4 vCPUs (AMD EPYC).", "r²SCAN relaxation of the glass in our DFT code, 6 runs (112 atoms): 163 to 326 s each on 16 vCPUs (AMD EPYC, Intel Xeon).", "levels of the glass in our DFT code, once with HSE06 and twice with dielectric-dependent PBE0, 6 runs (112 atoms): 487 to 642 s each on 16 vCPUs (AMD EPYC).", "melt and quench of the insulator on the channel with PET-MAD, 10 runs (216 atoms): 595 to 1,636 s each on 16 vCPUs (AMD EPYC, Intel Xeon).", "r²SCAN relaxation of the stack in our DFT code, 10 runs (216 atoms): 131 to 555 s each on 16 vCPUs (AMD EPYC, Intel Xeon)."]}